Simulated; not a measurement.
{"property": "binding energies and charge levels of a defect pair", "host": "wurtzite AlN", "formula": "AlN", "space_group": "P6_3mc", "defect": "Li on a site of Al next to an interstitial H", "symbol": "Li_Al–H_i", "method": "The defects' values and the gaps are calculated by DFT, and not measured. The main ones are the hybrid HSE06's, with PBE0's and r²SCAN's beside them where those were obtained. The program is the DFT code, a plane-wave PAW code, at 420 eV, with one mean-value k-point in each supercell. In every functional the cell is held at r²SCAN's lattice, and the host's sites and the distances between them are r²SCAN's. At each charge r²SCAN relaxed many starts in the small cell (sites, bonds made or broken, spins and random moves), and the best of those in the main cell. HSE06 then relaxed the best few at the charges that might be stable, with further starts where a carrier might settle on one atom. PBE0, whose gap is wider, relaxed HSE06's lowest states again. Charged cells have Kumagai and Oba's correction (Phys. Rev. B 89, 195205), by our own code, with the static permittivity. Band edges are the perfect crystal's in the same functional, a hybrid's from a coarse mesh plus r²SCAN's change to a fine one, and they aren't shifted to the measured gap. As a check of the size, r²SCAN's lowest structures were relaxed again in the large cell. There is no spin–orbit coupling, dispersion term or vibrational energy. Each run's spin is collinear and fixed. Open shells with no net spin were tried only on dangling bonds in a covalent crystal, or where some moments had turned over by themselves. Holes on separate anions were mostly tried only with parallel spins, so their net spin is undecided.", "known_error": "Against 60 measured levels of pairs, most of them in Si and none a deep one in an oxide, this method's HSE06 missed by 0.09 eV on average and by at most 0.42, so close levels or spins may be in the wrong order, and 14 of the 60 came out metastable or at or beyond a band's edge. Against 18 measured binding energies HSE06 missed by 0.21 eV on average and by at most 0.74, nearly always binding too strongly. Other functionals' values weren't checked against measurements. Levels in wide-gap oxides and nitrides are probably less sure, since they move with the share of exact exchange. The large cell moved about 95% of r²SCAN's levels and bindings by 0.09 eV or less, though it tends to move a layered host's further. Searching 61 defects again, with three times the random moves, found a lower state in HSE06 for 5 of them, by 0.2 to 0.5 eV, and at 7 of 183 stable charges.", "definitions": "The two parts are nearest neighbours of their kinds of site, and an interstitial lies beside its partner or on an atom beside it. A binding energy is the separate parts' energy less the pair's, so it's positive where they attract. At a fixed charge the parts share it in the cheapest way that their counted states allow, which may leave a hole (h⁺) or an electron (e⁻) to the crystal. At a given Fermi level each has its own stable charge, and electrons come and go at that level. A neutral defect is the lowest of its neutral state and its charged ones with their carriers given to the crystal, at the band's edge or self-trapped. Each charge has the lowest sites, shape and spin that were found for it, so a level may join states on unlike sites. Levels are thermodynamic. Stable charges, structures and unlabelled values are HSE06's. A level at or just beyond an edge is of a localised state, and may lie inside the real gap, above all where HSE06's is too narrow. Another functional's values are for the same charges, from its own valence band, and may lie outside its own gap. They're left out where no such state was obtained in it, or its lowest isn't counted. A state isn't counted if a carrier has over 30% of its weight spread on the far half of the atoms, so shallow, hydrogen-like levels are missing, and such a donor or acceptor shows as charged across the gap. Nor is one in which the host breaks down at an extreme charge, by joining its anions with more holes than the parts bring or by further atoms leaving their sites, though most that have a milder charge's shape do count, as do most pairs with v_O at +2. Such states weren't searched in full. A state's energy is its cell's less the perfect cell's, with its electrons exchanged at the valence band's top and no reservoir for its atoms. Its nearest atoms are in Å from its middle. An atom's moment is the spin in its share of the cell, which can be a neighbour's dangling bond's. A small v is a vacancy.", "notes_with_values_in_HSE06_unless_they_name_another_method": ["Some of these results are doubtful; see the notes after them."], "band_gap_eV": {"HSE06": 5.6, "PBE0": 6.32, "r2SCAN": 4.88}, "binding_energies": {"at_fixed_charge": [{"reaction": "Li_Al(0) + H_i(+1) → Li_Al–H_i(+1)", "binding_eV": {"HSE06": 1.43, "PBE0": 1.43, "r2SCAN": 1.43, "r2SCAN_in_the_large_cell": 1.39}}, {"reaction": "Li_Al(-1) + H_i(+1) → Li_Al–H_i(0)", "binding_eV": {"HSE06": 2.01, "PBE0": 2.01, "r2SCAN": 1.97, "r2SCAN_in_the_large_cell": 1.96}}, {"reaction": "Li_Al(-2) + H_i(+1) → Li_Al–H_i(-1)", "binding_eV": {"HSE06": 2.74, "PBE0": 2.74, "r2SCAN": 2.73, "r2SCAN_in_the_large_cell": 2.72}}, {"reaction": "Li_Al(-2) + H_i(-1) → Li_Al–H_i(-3)", "binding_eV": {"HSE06": -0.86, "PBE0": -0.86, "r2SCAN": -0.85, "r2SCAN_in_the_large_cell": -0.83}}], "by_fermi_level_in_HSE06": [{"fermi_level": "the valence band's top", "reaction": "Li_Al(+1) + H_i(+1) + e⁻ → Li_Al–H_i(+1)", "doubt": "Undecided, since in HSE06 it would move by -0.5 eV with the rearranged states that aren't counted.", "binding_eV": {"HSE06": 0.95}}, {"fermi_level": "mid-gap", "reaction": "Li_Al(-2) + H_i(+1) → Li_Al–H_i(-1)", "binding_eV": {"HSE06": 2.74}}, {"fermi_level": "the conduction band's bottom", "reaction": "Li_Al(-2) + H_i(-1) → Li_Al–H_i(-3)", "binding_eV": {"HSE06": -0.86}}], "between_neutral_defects_in_HSE06": {"binding_eV": {"HSE06": 4.99}, "with_their_carriers_in_the_crystal": []}}, "stable_charges_in_HSE06": [1, 0, -1, -3], "charge_transition_levels": [{"transition": "(+1/0)", "above_valence_band_eV": {"HSE06": 0.52, "PBE0": 0.89, "r2SCAN": 0.09, "r2SCAN_in_the_large_cell": 0.07}, "below_conduction_band_in_HSE06_eV": 5.08}, {"transition": "(0/-1)", "above_valence_band_eV": {"HSE06": 1.08, "PBE0": 1.46, "r2SCAN": 0.59, "r2SCAN_in_the_large_cell": 0.6}, "below_conduction_band_in_HSE06_eV": 4.51}, {"transition": "(-1/-3)", "above_valence_band_eV": {"HSE06": 5.03, "PBE0": 5.41, "r2SCAN": 4.4, "r2SCAN_in_the_large_cell": 4.39}, "below_conduction_band_in_HSE06_eV": 0.57}], "levels_of_metastable_charges_between": [{"transition": "(-2/-3)", "above_valence_band_eV": {"HSE06": 3.49, "r2SCAN": 3.0}, "below_conduction_band_in_HSE06_eV": 2.11}], "parts_alone": {"Li_Al": {"stable_charges_in_HSE06": [1, 0, -1, -2], "charge_transition_levels": [{"transition": "(+1/0)", "above_valence_band_eV": {"HSE06": 0.48, "PBE0": 0.85, "r2SCAN": 0.08, "r2SCAN_in_the_large_cell": 0.07}, "below_conduction_band_in_HSE06_eV": 5.12}, {"transition": "(0/-1)", "above_valence_band_eV": {"HSE06": 1.1, "PBE0": 1.47, "r2SCAN": 0.63, "r2SCAN_in_the_large_cell": 0.63}, "below_conduction_band_in_HSE06_eV": 4.5}, {"transition": "(-1/-2)", "above_valence_band_eV": {"HSE06": 1.81, "PBE0": 2.18, "r2SCAN": 1.35, "r2SCAN_in_the_large_cell": 1.36}, "below_conduction_band_in_HSE06_eV": 3.79}]}, "H_i": {"stable_charges_in_HSE06": [1, -1], "charge_transition_levels": [{"transition": "(+1/-1)", "above_valence_band_eV": {"HSE06": 3.23, "PBE0": 3.61, "r2SCAN": 2.62, "r2SCAN_in_the_large_cell": 2.62}, "below_conduction_band_in_HSE06_eV": 2.37}], "levels_of_metastable_charges_between": [{"transition": "(+1/0)", "above_valence_band_eV": {"HSE06": 4.07, "r2SCAN": 3.36}, "below_conduction_band_in_HSE06_eV": 1.53}, {"transition": "(0/-1)", "above_valence_band_eV": {"HSE06": 2.39, "r2SCAN": 1.87}, "below_conduction_band_in_HSE06_eV": 3.2}]}}, "states": [{"method": "HSE06", "charge": 3, "stable_for_fermi_levels_eV": null, "net_spin_μB": 2, "structure": "One Li lies 0.93 Å from a 4-fold site of Al, with 1 H at 1.78 Å, 4 N at 2.03 to 2.22 Å and 2 Al at 2.48 to 2.57 Å. One H lies between the sites, with 1 N at 1.02 Å. Those two atoms are 1.78 Å apart. Of the host's other atoms, these have drawn together: N–N from 3.11 to 1.70 Å. Of the host's other atoms, these have drawn apart: N–Al from 1.89 to 2.97 Å. Its largest moments, in μB, are 0.76 on N and 0.75 on N.", "energy_eV": {"HSE06": 322.893}, "of_which_Kumagai_Oba_correction_eV": 1.501}, {"method": "HSE06", "charge": 2, "stable_for_fermi_levels_eV": null, "net_spin_μB": 1, "structure": "One Li lies 0.94 Å from a 4-fold site of Al, with 1 H at 1.94 Å, 4 N at 2.02 to 2.08 Å and 3 Al at 2.51 to 2.52 Å. One H lies between the sites, with 1 N at 1.01 Å. Those two atoms are 1.94 Å apart. Its largest moments, in μB, are 0.74 on N, 0.74 on N and -0.74 on N. With opposed moments it may be a broken-symmetry stand-in, in which case the true spin state and the gaps to other spins may differ.", "energy_eV": {"HSE06": 321.4}, "of_which_Kumagai_Oba_correction_eV": 0.686}, {"method": "HSE06", "charge": 1, "stable_for_fermi_levels_eV": [0.0, 0.52], "net_spin_μB": 2, "structure": "One Li lies 0.86 Å from a 4-fold site of Al, with 4 N at 1.89 to 2.16 Å, 1 H at 1.91 Å and 3 Al at 2.50 to 2.55 Å. One H lies between the sites, with 1 N at 1.02 Å. Those two atoms are 1.91 Å apart. Its largest moments, in μB, are 0.75 on N and 0.75 on N.", "energy_eV": {"HSE06": 321.299}, "of_which_Kumagai_Oba_correction_eV": 0.141, "nearest_atoms": ["Li 0.10 0.06 -0.95", "H -0.10 -0.06 0.95", "N 0.07 0.04 1.94", "N -1.52 -0.88 -0.71", "N 0.08 2.08 -0.78", "N 1.84 -0.97 -0.78", "N 0.08 0.04 -3.11", "Al -1.52 -0.88 2.45", "Al 1.66 -0.88 2.43", "Al 0.07 1.88 2.44", "Al -1.53 -0.89 -2.57", "Al 0.07 1.89 -2.71", "Al 1.67 -0.89 -2.71"], "next_state_found": {"method": "HSE06", "higher_by_eV": {"HSE06": 0.0}, "net_spin_μB": 0, "structure": "One Li lies 0.86 Å from a 4-fold site of Al, with 4 N at 1.89 to 2.17 Å, 1 H at 1.90 Å and 3 Al at 2.50 to 2.55 Å. One H lies between the sites, with 1 N at 1.02 Å. Those two atoms are 1.90 Å apart. Its largest moments, in μB, are 0.75 on N and -0.74 on N. With opposed moments it may be a broken-symmetry stand-in, in which case the true spin state and the gaps to other spins may differ."}}, {"method": "HSE06", "charge": 0, "stable_for_fermi_levels_eV": [0.52, 1.08], "net_spin_μB": 1, "structure": "One Li lies 0.78 Å from a 4-fold site of Al, with 1 H at 1.83 Å, 4 N at 1.88 to 2.26 Å and 3 Al at 2.50 to 2.62 Å. One H lies between the sites, with 1 N at 1.01 Å. Those two atoms are 1.83 Å apart. Its largest moments, in μB, are 0.75 on N.", "energy_eV": {"HSE06": 321.819}, "of_which_Kumagai_Oba_correction_eV": 0, "nearest_atoms": ["Li -0.02 -0.01 -0.92", "H 0.02 0.01 0.92", "N -0.07 -0.04 1.92", "N -0.09 1.86 -0.78", "N 1.57 -1.01 -0.78", "N -1.83 -1.06 -0.83", "N -0.06 -0.04 -3.17", "Al 1.52 -0.97 2.38", "Al -0.07 1.80 2.38", "Al -1.66 -0.96 2.38", "Al -0.07 1.81 -2.63", "Al 1.53 -0.97 -2.63", "Al -1.65 -0.95 -2.75"], "next_state_found": {"method": "HSE06", "higher_by_eV": {"HSE06": 0.13}, "net_spin_μB": 1, "structure": "One H lies between the sites, with 1 N at 1.01 Å. One Li lies 0.63 Å from a 4-fold site of Al, with 1 H at 1.72 Å, 3 N at 1.85 to 2.08 Å and 1 Al at 2.64 Å. Those two atoms are 1.72 Å apart. Its largest moments, in μB, are 0.71 on N."}}, {"method": "HSE06", "charge": -1, "stable_for_fermi_levels_eV": [1.08, 5.03], "net_spin_μB": 0, "structure": "One Li lies 0.68 Å from a 4-fold site of Al, with 1 H at 1.76 Å, 4 N at 1.92 to 2.36 Å and 3 Al at 2.56 Å. One H lies between the sites, with 1 N at 1.01 Å. Those two atoms are 1.76 Å apart.", "energy_eV": {"HSE06": 322.903}, "of_which_Kumagai_Oba_correction_eV": 0.255, "nearest_atoms": ["Li 0.00 0.00 -0.88", "H 0.00 0.00 0.88", "N 0.00 0.00 1.89", "N -1.66 -0.96 -0.84", "N 1.66 -0.96 -0.84", "N 0.00 1.92 -0.84", "Al -1.59 -0.92 2.32", "Al 1.60 -0.92 2.31", "Al 0.00 1.84 2.32", "N 0.00 0.00 -3.24", "Al 0.00 1.83 -2.68", "Al -1.58 -0.91 -2.68", "Al 1.59 -0.92 -2.68"], "next_state_found": {"method": "HSE06", "higher_by_eV": {"HSE06": 0.06}, "net_spin_μB": 0, "structure": "One H lies between the sites, with 1 N at 1.00 Å. One Li lies 0.60 Å from a 4-fold site of Al, with 1 H at 1.70 Å and 3 N at 1.90 to 1.92 Å. Those two atoms are 1.70 Å apart."}}, {"method": "HSE06", "charge": -2, "stable_for_fermi_levels_eV": null, "net_spin_μB": 1, "structure": "One H lies between the sites, with 3 Al at 1.95 to 2.21 Å, 4 N at 1.99 to 2.33 Å and 1 Li at 2.19 Å. One Li lies on a 4-fold site of Al, with 4 N at 2.01 to 2.07 Å and 1 H at 2.19 Å. Those two atoms are 2.19 Å apart. Its largest moments, in μB, are 0.49 on H, 0.12 on N and 0.12 on N.", "energy_eV": {"HSE06": 329.479}, "of_which_Kumagai_Oba_correction_eV": 0.906}, {"method": "HSE06", "charge": -3, "stable_for_fermi_levels_eV": [5.03, 5.6], "net_spin_μB": 0, "structure": "One H lies between the sites, with 3 Al at 1.73 to 1.74 Å. One Li lies on a 4-fold site of Al, with 4 N at 2.03 to 2.07 Å and 1 H at 2.59 Å. Those two atoms are 2.59 Å apart.", "energy_eV": {"HSE06": 332.966}, "of_which_Kumagai_Oba_correction_eV": 1.949, "nearest_atoms": ["H 0.78 -0.45 -0.94", "Li -0.78 0.45 0.94", "Al 2.18 -1.26 -1.53", "Al -0.66 -1.27 -1.48", "Al 0.77 1.21 -1.48", "N 0.89 1.45 0.35", "N -2.45 1.42 0.29", "N -0.81 -1.51 0.35", "N -0.78 0.46 3.00", "N 2.36 -1.37 0.39", "N -0.86 0.49 -2.23", "N 2.40 0.49 -2.25", "N 0.77 -2.33 -2.25", "Al 0.75 -2.22 0.92", "Al 2.30 0.46 0.92"], "next_state_found": {"method": "HSE06", "higher_by_eV": {"HSE06": 0.46}, "net_spin_μB": 0, "structure": "One H lies between the sites, with 2 Al at 1.70 Å and 1 Li at 1.79 Å. One Li lies on a 4-fold site of Al, with 1 H at 1.79 Å and 4 N at 2.07 to 2.14 Å. Those two atoms are 1.79 Å apart."}}], "search": {"charges_tried": [-5, -4, -3, -2, -1, 0, 1, 2, 3], "r2SCAN_relaxations_in_the_small_cell": 539, "r2SCAN_relaxations_in_the_main_cell": 62, "HSE06_relaxations": 23}, "host_crystal": {"lattice": "relaxed in r²SCAN", "primitive_cell_Å": ["3.1066 0.0000 0.0000", "-1.5533 2.6904 0.0000", "0.0000 0.0000 4.9785"], "atoms_Å": ["Al 0.0000 1.7936 0.0010", "Al 1.5533 0.8968 2.4902", "N 0.0000 1.7936 1.9008", "N 1.5533 0.8968 4.3900"], "static_permittivity_in_r2SCAN_xx_yy_zz": [7.7, 7.7, 9.1], "supercells": {"small": {"atoms": 72, "nearest_image_Å": 9.6}, "main": {"atoms": 160, "nearest_image_Å": 12.4, "matrix": [[-4, 0, 0], [1, -2, 2], [2, 5, 0]], "k_point": [0.188, 0.145, 0.25]}, "large": {"atoms": 320, "nearest_image_Å": 15.9}}}, "notes_on_the_results": {"notes_with_values_in_HSE06_unless_they_name_another_method": ["Li_Al–H_i(+1) has another spin within 0.1 eV, so its spin is undecided.", "Li_Al(+1) has another spin within 0.1 eV, so its spin is undecided.", "Li_Al(+3) has a state in which atoms of the host have joined or left their sites to take the further holes, which isn't counted. It would lie under the less positive charges for a Fermi level below 0.23 eV.", "Li_Al(+4) has a state in which atoms of the host have joined or left their sites to take the further holes, which isn't counted. It would lie under the less positive charges for a Fermi level below 0.09 eV."]}, "run_times": ["search of many r²SCAN relaxations, four at a time, in the small cell, 13 runs (72 to 73 atoms): 419 to 1,342 s each on 16 vCPUs (AMD EPYC).", "r²SCAN relaxation, in the main cell, 63 runs: 26 to 205 s each on 8 vCPUs (AMD EPYC, Intel Xeon).", "HSE06 band edges, in the primitive cell (4 atoms): 8 s on 32 vCPUs (AMD EPYC).", "r²SCAN band edges, in the primitive cell, 2 runs (4 atoms): 6 to 10 s each on 32 vCPUs (AMD EPYC).", "HSE06 relaxation, in the main cell, 23 runs: 5 to 16 s each on one H100.", "HSE06 relaxation, in the main cell: 171 s on 16 vCPUs (AMD EPYC).", "r²SCAN relaxation, in the large cell: 29 s on 32 vCPUs (AMD EPYC).", "r²SCAN relaxation, in the large cell, 5 runs: 4 to 8 s each on one H100.", "PBE0 relaxation, in the main cell, 6 runs: 4 to 7 s each on one H100.", "PBE0 band edges, in the primitive cell (4 atoms): 9 s on 32 vCPUs (AMD EPYC)."]}